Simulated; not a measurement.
{"formula": "TiPtSi", "space_group": "Pnma", "property": "phonon-limited electrical resistivity", "method": {"name": "An attempt at harmonic phonons and their coupling to the electrons by linear response in r²SCAN, without spin–orbit coupling, and then at the Boltzmann equation, whose result our own script scales to the converged plasma energy", "program": "dft", "known_error": "In our tests it gave 0.35 to 1.6 times the measured resistivities of 37 compounds, and typically 0.85 times. Those runs had passed the checks that this one failed."}, "notes": ["The DFT code relaxed the crystal again in r²SCAN, where its volume is the same. Linear response gave its harmonic phonons and their coupling to the electrons, on a mesh that stands for a supercell 11 Å wide. The electrons' smearing of 0.4 eV, with which the phonons were calculated, can hide a weak charge-density wave. For the sums over the Fermi surface, the phonons and their coupling were interpolated onto a much denser mesh.", "Spin–orbit coupling is left out, which may matter with Pt."], "caution": "Some of these results are doubtful; see the notes after them.", "values": {"resistivity_300K_microohm_cm": null}, "structure": {"cell": {"a": 6.352, "b": 3.792, "c": 7.346}, "sites": [["Ti", "4c", 0.0267, 0.25, 0.1739], ["Pt", "4c", 0.1478, 0.25, 0.5657], ["Si", "4c", 0.258, 0.25, 0.8763]], "relaxed_in": "r²SCAN", "starting_structure": "a calculated one from the Materials Project"}, "ground_state": {"method": "r²SCAN", "program": "dft", "energy_above_hull_meV_per_atom": 0, "magnetic_order": "none"}, "notes_on_the_results": {"notes": ["No value is given. It is a semimetal or a poor metal, with a plasma energy of 1.1 eV in r²SCAN, whose few carriers depend too much on the functional and the mesh.", "The run's numbers follow all the same. They may be far off.", "By the Boltzmann equation, phonons give a perfect crystal 69.9 μΩ cm at 300 K, as the inverse of its mean conductivity. It is 101 along a, 53.2 along b and 70.2 along c.", "Carriers, in r²SCAN: a plasma energy of 1.06 eV, 0.12 states per eV per atom at the Fermi level, and a root mean square speed of 0.23 × 10⁶ m/s. The plasma energy is a root mean square over directions. It is 0.883 along a, 1.19 along b and 1.07 along c. The density of states is averaged over much less than 0.1 eV, and a mean over that range differs from it.", "Scattering: λ = 0.07, and λ_tr = 0.08 with each collision counted by how much it turns the current. Half of λ_tr comes from phonons under 22.4 meV. The lifetime, by Drude's formula, is 62.8 fs.", "In μΩ cm, the resistivity is 1207 λ_tr over the square of the plasma energy in eV, times 0.92 for how fully 300 K excites the phonons, and times 0.92 for the rest: the current favours the states that scatter least, and the bands change within kT of the Fermi level. With only the temperature and the phonons' excitation changed, as in Ziman's formula, it rises by 0.384% per K at 300 K, and falls to 8.84 μΩ cm at 77 K, where that formula errs high. Half of the resistivity at 77 K comes from phonons under 14.7 meV.", "The mean free path, weighted by the current, is 17.0 nm. A square wire 8 nm wide along b, the best of three directions at right angles, would have 138 μΩ cm, if its walls scatter every electron diffusely. That isn't converged, so it isn't among the values.", "By Drude's formula, the resistivity is scaled from the plasma energy on the Fermi surface's mesh to the converged one. The mean free path isn't scaled, and its change with the mesh isn't given. With an eighth of the points on the mesh for the Fermi surface, the resistivity comes out 9% lower, and changes by up to 17% along single directions, and the wire's differs by 29%. That is usually mostly the coarser mesh's own error, and no error bar. The density of states on the mesh for the Fermi surface is 4% below the converged one, so λ is probably about as much too low. The figure that is given for the states at the Fermi level is the converged one, and not the mesh's. The phonons' own mesh wasn't refined. At q = (0, 0, 0.5), q = (0, 0.5, 0), q = (0, 0.5, 0.5), q = (0.5, 0, 0.5), q = (0.5, 0.5, 0) and q = (0.5, 0.5, 0.5) in the reciprocal axes of the cell that is given, where a distortion would double the primitive cell, the phonons are merely interpolated, so an instability there could be missed.", "The remaining notes are on the crystal's structure and ground state.", "The ground state's bands, in r²SCAN, touch or overlap only slightly, and that functional can close a real gap."]}, "run_times": {"this_property": ["r²SCAN single point, 2 runs (12 atoms): 13 s (54 k-points) and 22 s (500 k-points) on 4 vCPUs.", "r²SCAN relaxation (12 atoms, 224 k-points, 3 steps): 14 s on 4 vCPUs (Intel Xeon 6975P-C).", "r²SCAN DFPT electron–phonon coupling with its ground state, Boltzmann resistivity and Eliashberg equations (12 atoms, 324 k-points, 12-point q-mesh, 6,144-point fine k- and q-mesh): 1.8 h on 60 vCPUs (AMD EPYC).", "Together these used 107 vCPU-hours."]}}